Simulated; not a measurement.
{"formula": "Y2MgCo", "space_group": "P4/mmm", "property": "orbital make-up of the electronic states", "method": {"name": "r²SCAN, with Löwdin's projections of the states", "program": "our DFT code", "known_error": "In our tests on 61 crystals, our DFT code and VASP agreed within 0.05 eV on a centre and 1 point on a share nine times in ten, but another choice of orbitals often changes a share by 10 to 60% of itself, and typically moves a centre by 0.1 eV, or by 0.3 for an early metal's d and 0.7 for a metal's p."}, "notes": ["Our DFT code projects the states on free atoms' orbitals, made orthogonal by Löwdin's method, and our own script averages over energy, so counts and shares are approximate.", "A shell's centre is the mean energy of the middle 80% of its filled states, over all its element's atoms, and its marks are the means around their 10% and 90% points. Its count includes its share of the bonds, so a formally empty shell has one too.", "Energies are from the Fermi level, and states are counted down to −12 eV, or −17 for Y 4d. A shell may have gaps between its marks, so its centre is a mean and needn't be a level. Weight in a distant band can pull a mark far out, and the centre too.", "Densities of states are of both spins, and are converged to about 5%, except beside narrow peaks and in dips. Those at the Fermi level are averaged over about 0.1 eV, so beside a steep edge they take in its tail.", "The rest of the states lies in shells that aren't named, such as most elements' outer s, or in no orbital, as between the atoms. Most metals' empty p shells aren't projected on, so their neighbours' counts and shares take in part of that weight.", "The d shell of Y is wide enough to take in part of the neighbours' states, so its weight in the filled states and at the Fermi level can be too high.", "The remaining notes are on the crystal's structure and ground state.", "r²SCAN can give a metal moments that are too large, or that the real one lacks, and can choose the wrong order."], "structure": {"cell": {"a": 3.45, "c": 8.055}, "sites": [["Y", "2g", 0, 0, 0.2976], ["Mg", "1c", 0.5, 0.5, 0], ["Co", "1d", 0.5, 0.5, 0.5]], "relaxed_in": "r²SCAN", "starting_structure": "a calculated one from the Alexandria database"}, "values": {"filled_shells": {"Y 4d": {"electrons_per_atom": 2.4, "centre_eV": -1.57, "lower_mark_eV": -3.2, "upper_mark_eV": -0.4}, "Co 3d": {"electrons_per_atom": 7.8, "centre_eV": -2.02, "lower_mark_eV": -3.2, "upper_mark_eV": -1.0}}, "states_at_the_fermi_level_per_eV_per_atom": 0.36, "mean_states_per_eV_per_atom_in_ranges_from_the_fermi_level": {"−1.5 to 0 eV": 1.04, "−0.3 to 0 eV": 0.43, "0 to 0.3 eV": 0.41, "0 to 1.5 eV": 0.73}, "shares_at_the_fermi_level_percent": {"Y 4d": 60, "Co 3d": 6, "the rest": 35}, "states_at_the_fermi_level_per_eV_per_atom_of_its_element": {"Y 4d": 0.43, "Co 3d": 0.08}}, "ground_state": {"method": "r²SCAN", "program": "our DFT code", "energy_above_hull_meV_per_atom": 0, "magnetic_order": "ferromagnetic"}, "notes_on_the_results": {"notes": ["Within 1.5 eV of the Fermi level the density of states, per eV and atom and averaged over about 0.1 eV, is highest (1.86) at −1.25 eV. It stays above half of that from −1.58 to −0.83 eV, which reaches beyond those 1.5 eV. Within 1.5 eV of the Fermi level it is lowest (0.36) at the Fermi level."]}, "run_times": {"this_property": ["Our DFT code, r²SCAN single point with density of states (4 atoms, 500 k-points, 2,888-point k-mesh for the density of states, spin-polarised): 74 s on 4 vCPUs (Intel Xeon)."]}}